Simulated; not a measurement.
{"formula": "ScPd3", "space_group": "Pm-3m", "property": "Bader charges", "method": {"name": "r²SCAN, with Bader's analysis of the density", "program": "our DFT code", "known_error": "In our tests on over 100 crystals, our DFT code's and VASP's mean charges of an element differed by 0.01 e in the median, and by about 0.3 e at most, in perchlorates, where our DFT code's match a calculation with all the electrons."}, "notes": ["A Bader charge is not an oxidation state: in a salt it's usually smaller, and in an alloy it also counts how the atoms share the space.", "Our own script averages the atoms' charges, and gives any maximum of the density on a bond between two like atoms of a non-metal or metalloid to those atoms.", "Electrons between the atoms, as in an electride, count as an atom's unless the density has a maximum there."], "values": {"mean_charges_e": {"Sc": 1.66, "Pd": -0.55}, "mean_basin_volumes_Å3": {"Sc": 9.9, "Pd": 17.6}}, "structure": {"cell": {"a": 3.974}, "sites": [["Sc", "1a", 0, 0, 0], ["Pd", "3c", 0, 0.5, 0.5]], "relaxed_in": "r²SCAN", "starting_structure": "a measured one from the Crystallography Open Database"}, "ground_state": {"method": "r²SCAN", "program": "our DFT code", "energy_above_hull_meV_per_atom": 0, "magnetic_order": "none"}, "run_times": {"this_property": ["Our DFT code, r²SCAN single point with Bader charges (4 atoms, 3,456 k-points): 9 s on 4 vCPUs (Intel Xeon)."]}}